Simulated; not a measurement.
{"reaction": "[Ni(H₂O)₆]²⁺ + I⁻ ⇌ [NiI(H₂O)₅]⁺ + H₂O", "what": "Binding of I⁻, to give Ni(II) with 1 × iodide, at a net charge of +1", "ligand": {"name": "iodide", "as_a_neutral_molecule": "HI", "SMILES_without_its_movable_protons,_and_with_its_donors_numbered": "[I-:1]"}, "about": "An equilibrium in water at 25 °C and infinite dilution, of the sort that decides what wet etches, cleans and polishes dissolve and keep in solution. A complex here has one central atom, and is given in its lowest form found, with whatever number of bound waters that has. Ions and ligands are crossed to fill series, so many of these species would really precipitate, polymerise or react further, or form too slowly to be seen, and none of that is considered.", "series": ["Binding of I⁻, to give M(II) with 1 × iodide, at a net charge of +1", "Binding of L, with a charge of −1, to give Ni(II) with 1 × L, at a net charge of +1", "Binding of I⁻, to give Ni(II) with n × iodide, at a net charge of +2 − n"], "method": {"solvent": "There are two models of the water, both inside a continuum. The fuller one gives each solute 12 explicit outer waters, beyond any that are bound to its centre. The other has no outer waters. The continuum has no hydrogen bonds, and hydrates small or highly charged ions too weakly, so without outer waters a reaction that neutralises charge is often too favourable by many powers of ten.", "structures": "The learned potential OrbMol-v2, with a cheap continuum and corrections from DFT, searched the number of bound waters, the donors, the protons' places, the shape and the conformation. The lowest forms were then relaxed in B3LYP-D4 by PySCF, in C-PCM water with SMD's radii, with def2-SVP on H to F, def2-TZVP on heavier atoms (less the main groups' f functions), and diffuse functions on N, chalcogens and halogens. They were ranked by their free energy in ωB97M-V, the main method, less 8 kJ/mol for each bound water, which is our estimate of its gain from outer waters. The lowest was given outer waters, as were any close second and any likely form with one or two more bound waters, which may last only among outer ones. The lowest of those was then taken, by that method and the potential's vibrations, or by DFT's own where those were in doubt. It's used in every method. The model with no outer waters uses the form from which that cluster was begun, which needn't be its own lowest. Except under its clusters, a species is described below as it is with no outer waters.", "outer_waters": "The learned potential searched about 250 arrangements of the outer waters on that form, and B3LYP-D4 relaxed the whole of the likeliest cluster in which the solute keeps its protons and ligands. Its vibrations are from one-sided differences of DFT's forces, less the potential's estimate of their anharmonic error. A solute X has the chemical potential of X(H₂O)₁₂, less that of (H₂O)₁₂ at a twelfth of the liquid's concentration. One minimum so stands for the liquid's many arrangements. Bound waters may come off as it relaxes, which leaves more than 12 outer ones, and those further ones are subtracted at water's own chemical potential. The solute's conformation isn't searched again among the waters, so it may keep an inner hydrogen bond that they would really open. A free ligand, or an ion with only water's ligands, usually has the mean of two or three independent searches. Any CCSD(T) value with outer waters is ωB97M-V's, plus what CCSD(T) changes in the reaction without them, in which each proton is for this counted as H₃O⁺ less H₂O. There is none if a species has another form among the waters.", "free_energies": "All methods share the terms for nuclear motion: a rigid rotor with B3LYP-D4's unscaled harmonic vibrations, from differences of its forces, with Grimme's free-rotor entropy for modes under about 100 cm⁻¹. Small imaginary wavenumbers, which waters' nearly free turns often give, count as real. The terms include the spin's multiplicity and the symmetry number, which for a complex and its clusters is that of its donors on the nearest ideal polyhedron, halved if it's chiral and its ligand isn't. A linear complex has the whole molecule's, if that is larger. Other forms, conformers and orbital degeneracy aren't counted. Solutes are at 1 mol/L, and water is the pure liquid.", "energies": "Final energies are single points by PySCF, in the def2-TZVPD basis with density fitting, in SMD's continuum of water at 25 °C, with SMD18's radii for Br and I and at least 2 Å for each metal. Elements past Kr have def2's scalar-relativistic core potentials, and there is no other relativity, no spin–orbit coupling and no counterpoise correction. The second continuum is C-PCM, with 1.2 times the van der Waals radii (1.32 Å for H, and at least 2.4 Å for metals) and no surface tensions. The values in a vacuum are on the same structures. There most ions with two or more negative charges don't bind their last electrons, which only the basis holds in. Open shells are unrestricted. Several fillings of the centre's open shell were tried where its levels lie close. ", "water": "With outer waters, a water molecule's chemical potential is the step from (H₂O)₁₂ to (H₂O)₁₃, by the means of about 16 searches of each. Without them, it's that of one molecule in the continuum, at 55.34 mol/L.", "properties": "Charges, spins and Wiberg's bond orders are of ωB97M-V's orbitals in SMD, in intrinsic atomic orbitals that are built on the free atoms' Hartree–Fock orbitals. The frontier levels are that calculation's too, where the lowest empty one is often a diffuse state, and the dipole is about the centre of mass.", "tests": "Of 464 species that were searched again with twice the starts, 13 came out over 14 kJ/mol lower with outer waters, which is 2.5 powers of ten in a constant, and 13 as much higher. The largest fall was 25 kJ/mol. Of 925 searches of outer waters on ions that had several, 1 ended over 25 kJ/mol above their middle one, or the lower of two. Such a stray is left out, but wouldn't be noticed in a complex with a ligand, which nearly always has only one. In 189 reactions with no outer waters, ωB97M-V/def2-QZVPPD was 2.9 kJ/mol from the main method on average (4.2% of their free energies' mean size). In 189 reactions with no outer waters, ωB97M-V by Psi4 was 0.9 kJ/mol from the main method on average (1.3% of their free energies' mean size).", "runs": "The runs below include those on rival forms, whose warnings needn't apply to the forms that are used."}, "results": [{"model": "with 12 outer waters", "equation": "[Ni(H₂O)₆]²⁺ + I⁻ ⇌ [NiI(H₂O)₅]⁺ + H₂O", "known_error": "Against 553 binding constants that were measured, or follow from measured constants, ωB97M-V's values with 12 outer waters were 2.5 powers of ten off on average (50% of their mean size), with a mean error of +1.8. The other methods' average misses were: PBE0-D3(BJ) 3.3, r²SCAN-D4 2.9, CCSD(T) 2.5 (on 131). Between like-charged cases that differ only in the ion or the ligand, the 2741 changes were off by 67% of their measured mean size, and 92% of the 1754 of a power of ten or more had the right sign. Within one oxidation state, the 2708 changes were off by 67% of their measured mean size, and 92% of the 1736 of a power of ten or more had the right sign. The check of ωB97M-V, whose marks were 2 powers of ten, 50% and 85%, was missed. For the 270 with a ligand that we class, like this one, as binding by one donor, the mean error was +0.3, with a standard deviation of 1.9. For the 137 with this case's charges, the mean error was +1.3, with a standard deviation of 2.0. For the 43 with this ion, the mean error was +3.4, with a standard deviation of 2.5. For the 4 with this ligand, the mean error was −0.8.", "scatter": "Independent searches of one solute's outer waters scatter by about 6 kJ/mol, which here is a standard deviation of about 1.3 in the value.", "log₁₀ K of binding": {"ωB97M-V": -1.6, "PBE0-D3(BJ)": -0.9, "r²SCAN-D4": -1.4}, "agreement": "The 3 methods agree in sign, and span 0.7, or 44% of ωB97M-V's value. They share the structures and the model of the water, whose errors aren't in that spread."}, {"model": "with no outer waters", "equation": "[Ni(H₂O)₆]²⁺ + I⁻ ⇌ [NiI(H₂O)₅]⁺ + H₂O", "known_error": "Against 553 binding constants that were measured, or follow from measured constants, ωB97M-V's values with no outer waters were 9.3 powers of ten off on average (185% of their mean size), with a mean error of +9.3. The other methods' average misses were: PBE0-D3(BJ) 10.0, r²SCAN-D4 10.1, LC-ωPBE-D3(BJ) 10.4, CCSD(T) 9.1 (on 188). Between like-charged cases that differ only in the ion or the ligand, the 2741 changes were off by 121% of their measured mean size, and 93% of the 1754 of a power of ten or more had the right sign. Within one oxidation state, the 2708 changes were off by 120% of their measured mean size, and 93% of the 1736 of a power of ten or more had the right sign. The check of ωB97M-V, whose marks were 2 powers of ten, 50% and 85%, was missed. For the 270 with a ligand that we class, like this one, as binding by one donor, the mean error was +6.9, with a standard deviation of 5.1. For the 137 with this case's charges, the mean error was +7.7, with a standard deviation of 4.2. For the 43 with this ion, the mean error was +9.3, with a standard deviation of 5.4. For the 4 with this ligand, the mean error was +4.8.", "log₁₀ K of binding": {"ωB97M-V": 3.8, "PBE0-D3(BJ)": 4.6, "r²SCAN-D4": 4.5, "LC-ωPBE-D3(BJ)": 4.9}, "agreement": "The 4 methods agree in sign, and span 1.1, or 29% of ωB97M-V's value. They share the structures and the model of the water, whose errors aren't in that spread.", "in_another_continuum": {"ωB97M-V in C-PCM": 4.0}}], "free_energy's_parts_kJ_per_mol": {"ωB97M-V energy in a vacuum": -769.7, "ωB97M-V SMD solvation": 759.2, "B3LYP-D4 nuclear motion, with spin and symmetry": -11.1, "total with no outer waters": -21.6, "ωB97M-V change to the model with outer waters": 30.5, "total with 12 outer waters": 8.9}, "species": [{"species": "[Ni(H₂O)₆]²⁺", "spin": "triplet", "spins_tried": ["triplet"], "ωB97M-V_⟨S²⟩": 2.003, "coordination_number": 6, "shape": "octahedral", "bonds_to_the_centre": [{"donor": "H₂O", "B3LYP-D4_lengths_Å": [2.083, 2.084, 2.085, 2.086, 2.086, 2.088], "ωB97M-V_bond_orders": [0.17, 0.17, 0.17, 0.17, 0.17, 0.16]}], "ωB97M-V_charges_e": {"Ni": 1.42, "H₂O, on average": 0.1}, "ωB97M-V_spin_on_the_centre": 1.78, "most_positive_proton": {"on": "O", "ωB97M-V_charge_e": 0.436, "B3LYP-D4_bond_length_Å": 0.972}, "ωB97M-V_levels_eV": {"highest filled": -11.33, "lowest empty": 0.349}, "ωB97M-V_dipole_D": 3.65, "ωB97M-V_SMD_solvation_energy_kJ_per_mol": -916.6, "B3LYP-D4_zero_point_energy_kJ_per_mol": 390.5, "B3LYP-D4_symmetric_stretch_of_the_bonds_to_the_centre_cm⁻¹": 361, "symmetry_number": 24, "searched": {"relaxations by the learned potential": 264, "constitutions ranked by DFT": 7, "forms that DFT began to relax": 5}, "its_clusters_with_outer_waters": [{"hydrogen_bonds_given_to_the_outer_waters": 12, "hydrogen_bonds_taken_from_them": 6, "ωB97M-V_charge_on_them_e": 0.51, "B3LYP-D4_bonds_to_the_centre_Å": {"H₂O": [2.1, 2.103, 2.104, 2.112, 2.113, 2.114]}, "ωB97M-V_chemical_potential_less_that_with_no_outer_waters_kJ_per_mol": -19.2}, {"hydrogen_bonds_given_to_the_outer_waters": 12, "hydrogen_bonds_taken_from_them": 5, "ωB97M-V_charge_on_them_e": 0.55, "B3LYP-D4_bonds_to_the_centre_Å": {"H₂O": [2.098, 2.099, 2.101, 2.102, 2.119, 2.124]}, "ωB97M-V_chemical_potential_less_that_with_no_outer_waters_kJ_per_mol": -19.9}, {"hydrogen_bonds_given_to_the_outer_waters": 12, "hydrogen_bonds_taken_from_them": 5, "ωB97M-V_charge_on_them_e": 0.56, "B3LYP-D4_bonds_to_the_centre_Å": {"H₂O": [2.079, 2.094, 2.108, 2.108, 2.121, 2.14]}, "ωB97M-V_chemical_potential_less_that_with_no_outer_waters_kJ_per_mol": -19.3}]}, {"species": "I⁻", "spin": "singlet", "ωB97M-V_most_negative_donor's_charge_e": -1.0, "ωB97M-V_levels_eV": {"highest filled": -8.031, "lowest empty": 1.075}, "ωB97M-V_dipole_D": 0.0, "ωB97M-V_SMD_solvation_energy_kJ_per_mol": -234.9, "B3LYP-D4_zero_point_energy_kJ_per_mol": 0.0, "symmetry_number": 1, "its_clusters_with_outer_waters": [{"hydrogen_bonds_given_to_the_outer_waters": 0, "hydrogen_bonds_taken_from_them": 4, "ωB97M-V_charge_on_them_e": -0.2, "ωB97M-V_chemical_potential_less_that_with_no_outer_waters_kJ_per_mol": -5.4}, {"hydrogen_bonds_given_to_the_outer_waters": 0, "hydrogen_bonds_taken_from_them": 5, "ωB97M-V_charge_on_them_e": -0.24, "ωB97M-V_chemical_potential_less_that_with_no_outer_waters_kJ_per_mol": -13.8}, {"hydrogen_bonds_given_to_the_outer_waters": 0, "hydrogen_bonds_taken_from_them": 4, "ωB97M-V_charge_on_them_e": -0.22, "ωB97M-V_chemical_potential_less_that_with_no_outer_waters_kJ_per_mol": -7.8}]}, {"species": "[NiI(H₂O)₅]⁺", "spin": "triplet", "spins_tried": ["triplet"], "ωB97M-V_⟨S²⟩": 2.004, "coordination_number": 6, "shape": "octahedral", "opposite_each_other": ["H₂O and H₂O", "H₂O and H₂O", "H₂O and I"], "bonds_to_the_centre": [{"donor": "I", "B3LYP-D4_lengths_Å": [2.752], "ωB97M-V_bond_orders": [0.3]}, {"donor": "H₂O", "B3LYP-D4_lengths_Å": [2.094, 2.095, 2.097, 2.101, 2.113], "ωB97M-V_bond_orders": [0.16, 0.16, 0.16, 0.16, 0.14]}], "ωB97M-V_charges_e": {"Ni": 1.33, "I": -0.77, "H₂O, on average": 0.09}, "ωB97M-V_spin_on_the_centre": 1.76, "most_positive_proton": {"on": "O", "ωB97M-V_charge_e": 0.435, "B3LYP-D4_bond_length_Å": 0.972}, "ωB97M-V_levels_eV": {"highest filled": -8.747, "lowest empty": 0.424}, "ωB97M-V_dipole_D": 15.97, "ωB97M-V_SMD_solvation_energy_kJ_per_mol": -361.4, "B3LYP-D4_zero_point_energy_kJ_per_mol": 325.8, "symmetry_number": 4, "searched": {"relaxations by the learned potential": 132, "constitutions ranked by DFT": 4, "forms that DFT began to relax": 6}, "B3LYP-D4_harmonic_wavenumbers_cm⁻¹": "47i 34 75 94 98 114 122 130 134 141 144 150 165 167 168 262 289 336 340 341 458 466 472 496 518 582 596 602 620 627 1572 1577 1580 1587 1588 3732 3737 3739 3748 3751 3805 3812 3813 3820 3825", "B3LYP-D4_atoms_Å": "Ni 0.000 0.000 0.000; I 1.758 2.026 -0.613; O -0.684 -0.103 -1.976; O -1.525 1.362 0.485; O 0.679 -0.104 1.979; O -1.407 -1.514 0.440; O 1.331 -1.557 -0.448; H -0.457 0.682 -2.502; H -1.651 -0.184 -2.037; H -1.250 2.277 0.305; H -1.753 1.350 1.430; H 1.115 0.710 2.282; H -0.025 -0.276 2.627; H -2.074 -1.271 1.103; H -0.992 -2.324 0.780; H 2.191 -1.469 -0.004; H 1.540 -1.613 -1.395", "its_clusters_with_outer_waters": [{"hydrogen_bonds_given_to_the_outer_waters": 9, "hydrogen_bonds_taken_from_them": 5, "ωB97M-V_charge_on_them_e": 0.42, "B3LYP-D4_bonds_to_the_centre_Å": {"I": [2.859], "H₂O": [2.082, 2.089, 2.109, 2.112, 2.124]}, "ωB97M-V_chemical_potential_less_that_with_no_outer_waters_kJ_per_mol": -7.0}], "the_first_cluster's_B3LYP-D4_atoms_Å": "Ni 0.000 0.000 0.000; I 1.757 2.124 -0.759; O -0.675 -0.104 -1.974; O -1.612 1.289 0.449; O 0.601 0.028 2.037; O -1.232 -1.634 0.512; O 1.452 -1.397 -0.521; H -1.013 0.759 -2.328; H -1.452 -0.711 -2.023; H -1.526 2.213 0.108; H -1.720 1.359 1.426; H 1.349 0.636 2.261; H -0.169 0.336 2.576; H -1.948 -1.463 1.174; H -0.761 -2.454 0.817; H 2.178 -1.615 0.137; H 1.915 -1.113 -1.324; O -1.751 0.821 3.123; H -2.430 0.116 2.968; H -2.026 1.327 3.901; O -3.355 -1.079 2.130; H -3.873 -0.679 1.398; H -3.876 -1.841 2.480; O -1.341 3.760 -0.666; H -0.377 3.900 -0.629; H -1.750 4.575 -0.335; O 4.921 0.029 1.952; H 4.219 0.651 2.254; H 5.449 -0.159 2.743; O -4.089 0.229 -0.221; H -3.243 0.713 -0.070; H -4.763 0.909 -0.368; O 3.358 -2.117 1.194; H 3.950 -1.371 1.456; H 2.815 -2.294 1.993; O 2.745 1.653 2.526; H 2.653 2.173 1.701; H 2.709 2.299 3.250; O -2.857 -1.805 -1.726; H -3.472 -1.120 -1.388; H -2.326 -2.014 -0.925; O 1.406 -2.350 3.154; H 1.062 -1.470 2.864; H 1.411 -2.341 4.123; O -1.691 2.227 -2.970; H -1.681 2.860 -2.219; H -2.628 2.098 -3.180; O -4.689 -3.234 3.181; H -4.580 -4.031 2.638; H -5.650 -3.119 3.252; O -0.024 -3.881 1.414; H 0.608 -4.227 0.766; H 0.530 -3.459 2.113"}], "run_times": ["a search by a learned potential (OrbMol-v2, with a cheap continuum), with single points by B3LYP-D4 in C-PCM water in PySCF, 2 runs (3 to 19 atoms): 18 to 114 s each on 8 vCPUs (AMD EPYC, Intel Xeon).", "relaxation of the likeliest forms by B3LYP-D4 in C-PCM water, in PySCF, 2 runs (17 to 19 atoms): 467 to 481 s each on 8 vCPUs (AMD EPYC).", "a search by a learned potential (OrbMol-v2, with a cheap continuum), with single points and forces by B3LYP-D4 in C-PCM water in PySCF, 2 runs (17 to 19 atoms): 189 to 363 s each on 8 vCPUs (AMD EPYC).", "relaxation of the likeliest forms by B3LYP-D4 in C-PCM water, in PySCF (3 atoms): 17 s on 4 vCPUs (AMD EPYC).", "vibrations by B3LYP-D4 in C-PCM water, in PySCF (3 atoms): 5 s on 4 vCPUs (AMD EPYC).", "def2-TZVPD single points in PySCF, in four functionals in SMD water, and in ωB97M-V also in C-PCM and a vacuum, 8 runs (1 to 19 atoms): 9 to 472 s each on 4 vCPUs (AMD EPYC, Intel Xeon).", "vibrations by B3LYP-D4 in C-PCM water, in PySCF, 2 runs (17 to 19 atoms): 258 to 515 s each on 16 vCPUs (AMD EPYC, Intel Xeon).", "a search of outer waters by a learned potential (OrbMol-v2, with a cheap continuum), 7 runs (37 to 55 atoms): 407 to 1,250 s each on 32 vCPUs (AMD EPYC, Intel Xeon).", "relaxation with outer waters by B3LYP-D4 in C-PCM water, in PySCF, 7 runs (37 to 55 atoms): 264 to 1,303 s each on 16 vCPUs (AMD EPYC, Intel Xeon).", "vibrations with outer waters by B3LYP-D4 in C-PCM water, in PySCF, 15 runs (37 to 55 atoms): 628 to 3,869 s each on 32 vCPUs (AMD EPYC, Intel Xeon).", "def2-TZVPD single points in PySCF, in three functionals in SMD water, 4 runs (53 to 55 atoms): 1,381 to 1,753 s each on 16 vCPUs (AMD EPYC, Intel Xeon).", "single point by B3LYP-D4 in C-PCM water, in PySCF (1 atoms): 11 s on 4 vCPUs (Intel Xeon).", "def2-TZVPD single points in PySCF, in three functionals in SMD water, 3 runs (37 atoms): 615 to 781 s each on 8 vCPUs (AMD EPYC)."]}